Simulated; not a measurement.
{"formula": "YRh3B2", "space_group": "P6/mmm", "property": "Raman spectrum", "method": {"name": "harmonic modes at Γ, from force constants by perturbation theory in r²SCAN", "program": "The DFT code, with our own scripts for the modes and their symmetries", "known_error": "In our tests on 8 metals, half of 23 measured Raman lines were met within 2.1%, but three were 13 to 15% off."}, "notes": ["Only a few kinds of bond are examined in naming a mode's motion, so it may also stretch others.", "The lines' areas aren't calculated.", "The k-points can move a metal's low modes far: in our tests a denser mesh raised one by half in one metal, and made a large imaginary one real in another."], "caution": "Some of these results are doubtful; see the notes after them.", "values": {"lines_allowed_by_symmetry": 1, "strongest_line_cm-1": 495, "strongest_line_percent_of_area": null, "strongest_line_efficiency_1e-9_per_cm_per_sr": null, "total_efficiency_1e-9_per_cm_per_sr": null, "lines": [{"frequency_cm-1": 495, "symmetry": "E2g", "kinetic_energy_and_motion": "B 100%; stretches Rh–B"}], "optical_modes_by_where_symmetry_allows_them": {"Raman": "E2g", "infrared": "2A2u + 3E1u", "neither Raman nor infrared": "B1g + B1u + B2u + E2u"}}, "structure": {"cell": {"a": 5.394, "c": 3.114}, "sites": [["Y", "1a", 0, 0, 0], ["Rh", "3g", 0.5, 0, 0.5], ["B", "2c", "1/3", "2/3", 0]], "relaxed_in": "r²SCAN", "starting_structure": "a calculated one from the Materials Project"}, "ground_state": {"method": "r²SCAN", "program": "dft", "energy_above_hull_meV_per_atom": 2, "magnetic_order": "none"}, "notes_on_the_results": {"notes": ["In r²SCAN the crystal has no gap, so any laser would be in resonance.", "A separate calculation of its harmonic spectrum, by frozen waves, found no imaginary mode at its own wavevectors."]}, "run_times": {"this_property": ["r²SCAN DFPT Γ-point phonons with their ground state (6 atoms, 1,296 k-points): 3.3 min on 16 vCPUs (AMD EPYC)."]}}